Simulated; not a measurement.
{"formula": "K2GeBr4", "space_group": "Fdd2", "property": "refractive index and optical absorption", "method": {"name": "r²SCAN+rVV10 by independent particles, moved to HSE06's gap, without excitons, local fields, phonons or spin–orbit coupling", "program": "dft", "known_error": "In our tests on 54 crystals with direct gaps over 1.2 eV, it missed the refractive index measured below the gap by 3% on average, while Abbe numbers were about a quarter too high, and absorption near the edge was often only half the measured."}, "notes": ["The onsets rest on HSE06's gap, which is too narrow in such halides, and leave out excitons, which lower a real edge and so take back part of that error. In our tests on five, that gap lay from 1.5 eV under the measured edge of absorption to 0.3 above it.", "Coordinates of k are in the reciprocal axes of the conventional cell.", "The remaining notes are on the crystal's structure and ground state.", "The gap of a halide in r²SCAN+rVV10 is typically 25 to 35% too narrow, by our tests."], "caution": "Some of these results are doubtful; see the notes after them.", "structure": {"cell": {"a": 14.421, "b": 12.462, "c": 10.461}, "sites": [["K", "16b", 0.0373, 0.193, 0], ["Ge", "8a", 0, 0, 0.3018], ["Br", "16b", 0.1053, 0.2004, 0.2942], ["Br", "16b", 0.1186, 0.4294, 0.9552]], "relaxed_in": "r²SCAN+rVV10", "starting_structure": "a calculated one from the Alexandria database"}, "values": {"refractive_index_at_long_wavelengths": 1.88, "electronic_permittivity": 3.53, "refractive_index_at_589_nm": 1.95, "refractive_index_at_589_nm_by_polarisation": {"along a": 1.98, "along b": 1.97, "along c": 1.89}, "birefringence_at_long_wavelengths": 0.069, "birefringence_at_589_nm": 0.083, "abbe_number": 18, "onset_of_direct_absorption_at_1_per_μm_eV": 4.18, "onset_above_band_gap_eV": 0.06, "onset_of_direct_absorption_at_10_per_μm_eV": 4.25, "direct_absorption_at_589_nm_per_μm": 0, "efficiency_of_an_ideal_solar_cell_0.5_μm_thick_by_direct_absorption_percent": 0.0}, "ground_state": {"method": "r²SCAN+rVV10", "program": "dft", "energy_above_hull_meV_per_atom": 41, "magnetic_order": "none"}, "notes_on_the_results": {"notes": ["Every transition is moved up by 0.57 eV, which makes the least direct gap 4.18 eV, as in HSE06. The band gap in HSE06 is 4.13 eV, and without phonons nothing is absorbed between the two.", "The transition across r²SCAN+rVV10's least direct gap, at a point near k = (0.67, 0, 0), is weak: its Kane energy 2|p|²/m is 0.89 eV, as a mean over polarisations (2.1 along a, 0.00 along b and 0.62 along c). The first transition at that point whose mean Kane energy is 1 eV or more lies 0.27 eV higher. But absorption is strong just above that gap, so the transition across the least direct gap doesn't describe the edge.", "The polarisations' onsets lie close together: their spread, from where one reaches 1 per μm to where all do, is 0.04 eV.", "Up to 11 eV, the mean ε₂, smoothed by 0.1 eV, has peaks of 3.6 at 4.6 eV, 5.3 at 5.4 eV, 3.3 at 8.3 eV and 3.8 at 9.4 eV.", "Spin–orbit coupling, which is left out, narrows the band gap by 0.08 eV, and may move the onsets by as much.", "The remaining notes are on the crystal's structure and ground state.", "The crystal's relaxation moved far from the starting structure."]}, "run_times": {"this_property": ["HSE06 single point with band energies (14 atoms, 16 k-points, bands at 4 k-points): 57 s on 16 vCPUs (Intel Xeon).", "r²SCAN+rVV10 single point with independent-particle optics (14 atoms, 36 k-points, 18-point k-mesh for the optics, 141 bands, k·p interpolation between the k-points): 1.7 min on 4 vCPUs (Intel Xeon).", "r²SCAN+rVV10 single point with independent-particle optics (14 atoms, 36 k-points, 1 k-point for the optics, 39 empty bands): 96 s on 4 vCPUs (Intel Xeon).", "Together these used 28 vCPU-minutes."]}}